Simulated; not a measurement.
{"formula": "Ti2RhIrAs2", "space_group": "Pm", "property": "point defect", "of": {"defect": "Ti vacancy", "site": ["Ti", "1a", 0, 0, 0]}, "method": {"name": "HSE06 supercell at one k-point, with the atoms held where r²SCAN left them after a search in PBEsol, and corrected for its size", "program": "VASP 6.6.1, with our DFT code for the band gap and the permittivities, and pydefect 0.10.1 for the correction"}, "notes": ["Each charge's spin was chosen at a k-point that splits degenerate levels, and in PBEsol unless another came close there, so a higher one may be the true one.", "The remaining notes are on the crystal's structure and ground state.", "The gap in r²SCAN is typically 20 to 30% too narrow, by our tests."], "caution": "Some of these results are doubtful; see the notes after them.", "structure": {"cell": {"a": 7.2, "b": 4.158, "c": 13.784, "beta": 100.03}, "sites": [["Ti", "1a", 0, 0, 0], ["Ti", "1a", 0.2481, 0, 0.7498], ["Ti", "1a", 0.4985, 0, 0.5006], ["Ti", "1a", 0.7496, 0, 0.2486], ["Ti", "1b", 0.0017, 0.5, 0.5008], ["Ti", "1b", 0.2491, 0.5, 0.2484], ["Ti", "1b", 0.4999, 0.5, 0.0008], ["Ti", "1b", 0.7517, 0.5, 0.751], ["Rh", "1a", 0.187, 0, 0.5628], ["Rh", "1a", 0.6875, 0, 0.0615], ["Rh", "1a", 0.9373, 0, 0.8132], ["Rh", "1b", 0.1865, 0.5, 0.0616], ["Ir", "1a", 0.4375, 0, 0.3124], ["Ir", "1b", 0.4377, 0.5, 0.813], ["Ir", "1b", 0.688, 0.5, 0.5627], ["Ir", "1b", 0.9373, 0.5, 0.3127], ["As", "1a", 0.1251, 0, 0.3755], ["As", "1a", 0.3745, 0, 0.1239], ["As", "1a", 0.6256, 0, 0.8752], ["As", "1a", 0.8759, 0, 0.6259], ["As", "1b", 0.1239, 0.5, 0.875], ["As", "1b", 0.374, 0.5, 0.625], ["As", "1b", 0.6247, 0.5, 0.375], ["As", "1b", 0.8744, 0.5, 0.1241]], "relaxed_in": "r²SCAN", "starting_structure": "a calculated one from the Open Quantum Materials Database"}, "values": {"host_band_gap_eV": 1.73, "stable_charges": [2, 1, 0, -1, -2, -4], "further_charges_may_be_stable": true, "transition_levels": [{"charges": "+2/+1", "above_valence_band_eV": 0.38, "below_conduction_band_eV": 1.34}, {"charges": "+1/0", "above_valence_band_eV": 0.47, "below_conduction_band_eV": 1.25}, {"charges": "0/-1", "above_valence_band_eV": 0.53, "below_conduction_band_eV": 1.2}, {"charges": "-1/-2", "above_valence_band_eV": 0.71, "below_conduction_band_eV": 1.02}, {"charges": "-2/-4", "above_valence_band_eV": 0.76, "below_conduction_band_eV": 0.96}]}, "ground_state": {"method": "r²SCAN", "program": "our DFT code", "energy_above_hull_meV_per_atom": 0, "magnetic_order": "none"}, "notes_on_the_results": {"notes": ["Charges from +2 to −4 were calculated, in a supercell of 96 atoms whose images lie 11.0 Å apart. There, at one mean-value k-point, away from Γ, VASP relaxed 20 defect structures with PBEsol, and then, with r²SCAN, the best at each charge that the defect held. A relaxation stops, often at its first step in the second functional, once it is predicted to gain under 4 meV more in the first or 8 meV in the second, and that gain is counted. One that runs out of steps may have up to 50 meV left. The size correction (after Kumagai and Oba) uses a static permittivity of 24. Of three sites it is on the one that is lowest at a charge of 0, by 0.17 and 0.29 eV in PBEsol. Its other charges were started only there, and on another site its levels may differ. Of the eight sites that Ti has, only three were calculated.", "VASP then ran HSE06 on seven of the defect's structures and on the perfect cell, with the atoms held. Those are the states that were stable in r²SCAN or might become so, and the hybrid hasn't tested any other charge. The valence-band top is the perfect cell's highest level, moved by r²SCAN's step from its k-point to the true top, and the gap of 1.7 eV is HSE06's by our DFT code. These values leave out spin–orbit coupling, which narrows the ground state's gap by 0.10 eV.", "As the Fermi level rises through the gap, the defect's charge goes from +2 to +1, then 0, then −1, then −2, then −4. (+2/+1) lies 0.38 eV above the valence-band top and 1.34 eV below the conduction-band bottom. (+1/0) lies 0.47 eV above the valence-band top and 1.25 eV below the conduction-band bottom. (0/−1) lies 0.53 eV above the valence-band top and 1.20 eV below the conduction-band bottom. (−1/−2) lies 0.71 eV above the valence-band top and 1.02 eV below the conduction-band bottom. (−2/−4) lies 0.76 eV above the valence-band top and 0.96 eV below the conduction-band bottom. It takes more than one electron at once, but there the charge −3 lies 0.00 eV higher, so near that a negative U isn't shown.", "Counting from the valence-band top, the study from r²SCAN's energies, in the same gap, has (+2/+1) at 0.41 eV; (+1/0) at 0.53 eV; (0/−1) at 0.60 eV; (−1/−2) at 0.71 eV; (−2/−3) at 0.80 eV; (−3/−4) at 0.84 eV.", "At a charge of 0, with two unpaired electrons and 54% of the atoms' spin on three Rh, its 4 nearest Rh (at first 2.54 Å away) move about 0.05 Å inwards, and its 6 nearest As (at first 2.93 Å away) move about 0.05 Å outwards. At a charge of −1, with three unpaired electrons and 49% of the atoms' spin on four Rh, its 4 nearest Rh (at first 2.54 Å away) move by under 0.05 Å on average, and its 6 nearest As (at first 2.93 Å away) move by under 0.05 Å on average. At a charge of +1, with one unpaired electron and 41% of the atoms' spin on one Rh, its 4 nearest Rh (at first 2.54 Å away) move about 0.1 Å inwards, and its 6 nearest As (at first 2.93 Å away) move about 0.05 Å outwards. At a charge of −2, with two unpaired electrons and 39% of the atoms' spin on three Rh, its 4 nearest Rh (at first 2.54 Å away) move about 0.05 Å outwards, and its 6 nearest As (at first 2.93 Å away) move about 0.05 Å inwards. At a charge of +2, its 4 nearest Rh (at first 2.54 Å away) move about 0.15 Å inwards, and its 6 nearest As (at first 2.93 Å away) move about 0.05 Å outwards.", "In r²SCAN another spin lay about as low at a charge of 0 and −1. The hybrid wasn't run with that spin, so such a charge may be more stable than it seems here.", "The charges +1, 0 and −1 are stable by 0.09 eV at most, which is within this method's error, so they may not all be stable."], "on_the_method": {"known_error": "This sort of defect wasn't checked systematically, but donors' levels deeper than 0.1 eV were 0.3 eV from measured ones on average, and anion vacancies' 0.5 eV."}}, "run_times": {"this_property": ["Our DFT code, r²SCAN single point (24 atoms, 30 k-points): 29 s on 4 vCPUs (AMD EPYC).", "Our DFT code, HSE06 single point with band energies (24 atoms, 40 k-points, bands at 4 k-points): 4.5 min on 32 vCPUs (AMD EPYC).", "Our DFT code, r²SCAN single point with band energies (24 atoms, 48 k-points, bands at 4 k-points): 16 s on 16 vCPUs (AMD EPYC).", "Our DFT code, r²SCAN DFPT Γ-point phonons, permittivity and Born charges with their ground state (24 atoms, 70 k-points, further k-points of its own for the field's response): 5.5 min on 16 vCPUs (AMD EPYC).", "pydefect, finite-size charge corrections, 28 runs: 2 to 4 s each on 4 vCPUs, summing to 68 s.", "Its runs, timed or not, include those on the perfect crystal, and the semilocal search for the defect's structures."]}}